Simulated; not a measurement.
{"formula": "Ga2TeSe2", "space_group": "I4_1md", "property": "orbital make-up of the electronic states", "method": {"name": "r²SCAN+rVV10, with Löwdin's projections of the states", "program": "our DFT code", "known_error": "In our tests on 61 crystals, our DFT code and VASP agreed within 0.05 eV on a centre and 1 point on a share nine times in ten, but another choice of orbitals often changes a share by 10 to 60% of itself, and typically moves a centre by 0.1 eV, or by 0.3 for an early metal's d and 0.7 for a metal's p."}, "notes": ["Our DFT code projects the states on free atoms' orbitals, made orthogonal by Löwdin's method, and our own script averages over energy, so counts and shares are approximate.", "A shell's centre is the mean energy of the middle 80% of its filled states, over all its element's atoms, and its marks are the means around their 10% and 90% points. Its count includes its share of the bonds, so a formally empty shell has one too.", "Energies are from the valence-band top, and states are counted down to −17 eV. A shell may have gaps between its marks, so its centre is a mean and needn't be a level. Weight in a distant band can pull a mark far out, and the centre too.", "The shares of the highest filled and the lowest empty state are means over any states that are degenerate with them. Those within 0.3 eV can differ, since a flatter band nearby can outweigh that state.", "The rest of the states lies in shells that aren't named, such as most elements' outer s, or in no orbital, as between the atoms.", "These states are calculated without spin–orbit coupling, which would split Se 4p and Te 5p.", "The remaining notes are on the crystal's structure and ground state.", "The gap in r²SCAN+rVV10 is typically 20 to 30% too narrow, by our tests.", "With spin–orbit coupling a gap in r²SCAN+rVV10 is usually too narrow, so it needn't be nearer the real one than the gap without."], "values": {"filled_shells": {"Ga 4s": {"electrons_per_atom": 1.1, "centre_eV": -6.8, "lower_mark_eV": -12.9, "upper_mark_eV": -3.9}, "Ga 4p": {"electrons_per_atom": 1.8, "centre_eV": null, "lower_mark_eV": null, "upper_mark_eV": -1.5}, "Te 5s": {"electrons_per_atom": 1.7, "centre_eV": -10.21, "lower_mark_eV": -10.6, "upper_mark_eV": -5.3}, "Te 5p": {"electrons_per_atom": 4.3, "centre_eV": -1.53, "lower_mark_eV": -4.4, "upper_mark_eV": -0.3}, "Se 4p": {"electrons_per_atom": 4.4, "centre_eV": -2.79, "lower_mark_eV": -6.0, "upper_mark_eV": -1.0}}, "shares_within_0.3_eV_of_the_valence_band_top_percent": {"Te 5p": 70, "Se 4p": 25, "Ga 4p": 3, "the rest": 2}, "shares_within_0.3_eV_of_the_conduction_band_bottom_percent": {"Ga 4s": 37, "Se 4p": 25, "Ga 4p": 14, "Te 5p": 14, "Te 5s": 3, "the rest": 8}, "shares_of_the_highest_filled_state_percent": {"Te 5p": 48, "Se 4p": 48, "Ga 4p": 3, "the rest": 2}, "shares_of_the_lowest_empty_state_percent": {"Ga 4s": 37, "Se 4p": 23, "Te 5p": 15, "Ga 4p": 13, "Te 5s": 4, "the rest": 7}}, "structure": {"cell": {"a": 7.279, "c": 10.676}, "sites": [["Ga", "8b", 0, 0.2252, 0], ["Te", "4a", 0, 0, 0.5994], ["Se", "8b", 0, 0.2496, 0.2255]], "relaxed_in": "r²SCAN+rVV10", "starting_structure": "a calculated one from the Materials Project"}, "ground_state": {"method": "r²SCAN+rVV10", "program": "our DFT code", "energy_above_hull_meV_per_atom": 0, "magnetic_order": "none"}, "notes_on_the_results": {"notes": ["Part of Ga 4p lies far down, among the s bands, which pull its lower mark down to −13.1 eV, and can pull its centre too, which comes out at −5.19 eV, so neither is given as a value."]}, "run_times": {"this_property": ["Our DFT code, r²SCAN+rVV10 single point with density of states (10 atoms, 5×5×5 k-mesh, 11×11×11 k-mesh for the density of states): 26 s on 16 vCPUs (AMD EPYC)."]}}